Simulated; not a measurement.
{"material": "β-In₀.₂₅Ga₁.₇₅O₃/β-AlIn₀.₂₅Ga₀.₇₅O₃ on β-AlIn₀.₂₅Ga₀.₇₅O₃(010)", "family": "junctions of β-Ga₂O₃'s alloys", "design": {"substrate": "beta-AlIn0.25Ga0.75O3", "face": "010", "first": "beta-In0.25Ga1.75O3", "second": "beta-AlIn0.25Ga0.75O3"}, "junction": "β-In₀.₂₅Ga₁.₇₅O₃/β-AlIn₀.₂₅Ga₀.₇₅O₃ on β-AlIn₀.₂₅Ga₀.₇₅O₃(010)", "structure": "β-gallia", "substrate": "β-AlIn₀.₂₅Ga₀.₇₅O₃", "face": "(010)", "method": {"program": "dft", "version": "0.2.0 for most permittivities and relaxations of superlattices", "settings": "PAW at 520 eV. Each layer is relaxed in r²SCAN as a strained bulk crystal. Its band edges are those of a dielectric-dependent hybrid, which is PBE0 with its share of exact exchange set once to the inverse of the layer's electronic permittivity in r²SCAN. r²SCAN adds the shifts from a finer k-mesh and from spin–orbit coupling. The potentials at the atoms of an r²SCAN superlattice line up the two layers, whose middles are held while the interfaces relax, and the barriers are the mean of its two interfaces'."}, "check_against_measurements": {"summary": "The barrier for electrons was compared with 10 measured junctions of β-(Al,Ga)₂O₃ on β-Ga₂O₃ (Bhuiyan et al., 2020, 2021 and 2023; Wakabayashi et al., 2018), each a valence offset from photoemission plus measured gaps, with up to 52% Al, which was rounded to eighths. Its mean error was 0.07 eV in a value and 0.12 eV in a change between two junctions, but nine of the ten come from one laboratory and are uncertain by 0.15 to 0.2 eV, and four are on (100), which isn't offered here since its calculated value depends by up to 0.2 eV on where the alloy's cell is cut. The barrier for holes, on which the type of alignment rests, failed its check, and the face's effect, alloys with In or more Al, other substrates and the gaps are unchecked.", "properties": {"barrier for electrons": {"bar": "met", "least_change_taken_as_resolved": "0.2 eV"}}, "failed": {"barrier for holes": "an error in a change of 0.133 eV, against a bar of 0.06 and 0.125 for predicting no change"}}, "warnings": "An alloy is one small ordered cell, the interfaces are undoped, and the atoms don't vibrate. Whether a layer could be grown, or would relax its strain, separate or take another structure, is untested.", "definitions": "The barrier for electrons is the second layer's conduction edge less the first's, and that for holes is the first's valence edge less the second's. Of the four methods, the last is the result, and the only one that the check against measurements speaks of. The substrate only sets the lattice in the plane. Strain is positive under tension, against a lattice that in an alloy is interpolated linearly between calculated ones.", "barriers_from_the_first_layer_into_the_second_eV": {"r²SCAN": {"electrons": 0.814, "holes": -0.194}, "HSE06": {"electrons": 0.759, "holes": -0.164}, "dielectric-dependent hybrid": {"electrons": 0.878, "holes": 0.049}, "that hybrid with spin–orbit coupling": {"electrons": 0.878, "holes": 0.049}}, "calculated_alignment": "between straddling and staggered, as one barrier is under 0.1 eV", "layers": [{"material": "β-In₀.₂₅Ga₁.₇₅O₃", "is_an_ordered_model_of_an_alloy": true, "strains_along_the_cell_vectors_in_the_plane_percent": [-1.6, -1.79], "principal_strains_in_the_plane_percent": [-1.87, -1.58], "strain_along_the_growth_percent": 1.19, "mean_bonds_A": {"In–O": 2.128, "Ga–O": 2.0, "Ga–O in tetrahedra": 1.838}, "electronic_permittivity_r2scan": 3.79, "share_of_exact_exchange": 0.264, "orbitals_of_the_edges_r2scan": {"valence": {"O 2p": 0.984, "Ga 3d": 0.012}, "conduction": {"O 2s": 0.314, "O 2p": 0.018, "In 5s": 0.103, "Ga 4s": 0.557, "Ga 4p": 0.007}}, "gap_eV": {"r²SCAN": 2.877, "HSE06": 4.011, "dielectric-dependent hybrid": 4.868, "that hybrid with spin–orbit coupling": 4.869}, "structure_before_relaxing_A": {"symbols": ["O", "O", "O", "O", "O", "O", "O", "O", "O", "O", "O", "O", "In", "Ga", "Ga", "Ga", "Ga", "Ga", "Ga", "Ga"], "cell": [[5.767, 0.0, 0.0], [-2.839253, 11.878384, 0.0], [0.0, 0.0, 3.118346]], "positions": [[0.165893, 1.959933, 0.0], [2.75563, 2.05496, 0.0], [0.07385, 5.891679, 0.0], [2.853898, 5.986706, 0.0], [0.172117, 9.823424, 0.0], [2.761854, 9.918451, 0.0], [4.273524, 0.047514, 1.559173], [1.591743, 3.884232, 1.559173], [4.18148, 3.979259, 1.559173], [-1.253733, 7.899126, 1.559173], [1.336004, 7.994153, 1.559173], [-1.345777, 11.830871, 1.559173], [2.990816, 4.038651, 0.0], [-0.063069, 7.839734, 0.0], [1.356558, 1.900541, 1.559173], [1.57119, 9.977843, 1.559173], [4.329232, 1.069055, 0.0], [-1.401485, 10.80933, 0.0], [0.018141, 4.870138, 1.559173], [2.909606, 7.008247, 1.559173]]}, "structure_after_relaxing_A": {"symbols": ["O", "O", "O", "O", "O", "O", "O", "O", "O", "O", "O", "O", "In", "Ga", "Ga", "Ga", "Ga", "Ga", "Ga", "Ga"], "cell": [[5.767, 0.0, 0.0], [-2.839253, 11.878384, 0.0], [0.0, 0.0, 3.122609]], "positions": [[0.123929, 1.850512, 0.0], [2.68508, 1.907126, 0.0], [0.115119, 5.954702, 0.0], [2.905273, 6.167664, 0.0], [0.178768, 9.844306, 0.0], [2.754713, 9.893254, 0.0], [4.268643, 0.006226, 1.561305], [1.503496, 3.821664, 1.561305], [4.348527, 3.945355, 1.561305], [-1.204326, 7.959105, 1.561305], [1.329986, 8.042878, 1.561305], [-1.396958, 11.766057, 1.561305], [2.990771, 4.055185, 0.0], [-0.039716, 7.884863, 0.0], [1.279607, 1.805275, 1.561305], [1.568239, 9.992195, 1.561305], [4.284572, 0.982134, 0.0], [-1.417726, 10.791091, 0.0], [0.058918, 4.96989, 1.561305], [2.940558, 7.144361, 1.561305]]}}, {"material": "β-AlIn₀.₂₅Ga₀.₇₅O₃", "is_an_ordered_model_of_an_alloy": true, "strains_along_the_cell_vectors_in_the_plane_percent": [0.0, 0.0], "principal_strains_in_the_plane_percent": [0.0, 0.0], "strain_along_the_growth_percent": -0.3, "mean_bonds_A": {"In–O": 2.127, "Al–O": 1.948, "Ga–O in tetrahedra": 1.837, "Al–O in tetrahedra": 1.793}, "electronic_permittivity_r2scan": 3.39, "share_of_exact_exchange": 0.295, "orbitals_of_the_edges_r2scan": {"valence": {"O 2p": 0.98, "Al 3p": 0.007}, "conduction": {"O 2s": 0.287, "O 2p": 0.093, "In 5s": 0.165, "Al 3s": 0.136, "Al 3p": 0.008, "Ga 4s": 0.297, "Ga 4p": 0.012}}, "gap_eV": {"r²SCAN": 3.497, "HSE06": 4.606, "dielectric-dependent hybrid": 5.796, "that hybrid with spin–orbit coupling": 5.796}, "structure_before_relaxing_A": {"symbols": ["O", "O", "O", "O", "O", "O", "O", "O", "O", "O", "O", "O", "In", "Al", "Al", "Al", "Ga", "Al", "Ga", "Ga"], "cell": [[5.767, 0.0, 0.0], [-2.839253, 11.878384, 0.0], [0.0, 0.0, 3.021]], "positions": [[0.165893, 1.959933, 0.0], [2.75563, 2.05496, 0.0], [0.07385, 5.891679, 0.0], [2.853898, 5.986706, 0.0], [0.172117, 9.823424, 0.0], [2.761854, 9.918451, 0.0], [4.273524, 0.047514, 1.5105], [1.591743, 3.884232, 1.5105], [4.18148, 3.979259, 1.5105], [-1.253733, 7.899126, 1.5105], [1.336004, 7.994153, 1.5105], [-1.345777, 11.830871, 1.5105], [2.990816, 4.038651, 0.0], [-0.063069, 7.839734, 0.0], [1.356558, 1.900541, 1.5105], [1.57119, 9.977843, 1.5105], [4.329232, 1.069055, 0.0], [-1.401485, 10.80933, 0.0], [0.018141, 4.870138, 1.5105], [2.909606, 7.008247, 1.5105]]}, "structure_after_relaxing_A": {"symbols": ["O", "O", "O", "O", "O", "O", "O", "O", "O", "O", "O", "O", "In", "Al", "Al", "Al", "Ga", "Al", "Ga", "Ga"], "cell": [[5.767, 0.0, 0.0], [-2.839253, 11.878384, 0.0], [0.0, 0.0, 3.011911]], "positions": [[0.17774, 1.760923, 0.0], [2.657158, 1.869027, 0.0], [0.135324, 6.05225, 0.0], [2.897963, 6.174111, 0.0], [0.14248, 9.848016, 0.0], [2.740309, 9.961091, 0.0], [4.241744, -0.058562, 1.505956], [1.449574, 3.752887, 1.505956], [4.366775, 3.938039, 1.505956], [-1.149983, 7.970535, 1.505956], [1.329035, 8.120868, 1.505956], [-1.397208, 11.716723, 1.505956], [2.956943, 4.051447, 0.0], [-0.007329, 7.940137, 0.0], [1.304517, 1.725999, 1.505956], [1.546488, 10.00626, 1.505956], [4.294578, 0.975095, 0.0], [-1.430703, 10.770304, 0.0], [0.063446, 4.992491, 1.505956], [2.958625, 7.216202, 1.505956]]}}], "superlattice": {"thicknesses_A": {"β-AlIn₀.₂₅Ga₀.₇₅O₃": 10.5, "β-In₀.₂₅Ga₁.₇₅O₃": 10.9}, "atoms_held": [2, 5, 9, 12, 16, 19, 22, 25, 29, 32, 36, 39, 44, 47, 50, 53, 58, 61, 64, 67, 71, 74, 78, 81, 85, 88, 93, 96, 100, 103, 107, 110, 113, 116, 121, 124, 127, 130, 135, 138], "structure_before_relaxing_A": {"symbols": ["O", "O", "O", "O", "O", "O", "O", "O", "O", "O", "O", "O", "O", "O", "O", "O", "O", "O", "O", "O", "O", "O", "O", "O", "O", "O", "O", "O", "O", "O", "O", "O", "O", "O", "O", "O", "O", "O", "O", "O", "O", "O", "In", "In", "In", "In", "Al", "Al", "Al", "Al", "Al", "Al", "Al", "Al", "Al", "Al", "Ga", "Ga", "Ga", "Ga", "Al", "Al", "Al", "Ga", "Ga", "Ga", "Ga", "Ga", "Ga", "Ga", "O", "O", "O", "O", "O", "O", "O", "O", "O", "O", "O", "O", "O", "O", "O", "O", "O", "O", "O", "O", "O", "O", "O", "O", "O", "O", "O", "O", "O", "O", "O", "O", "O", "O", "O", "O", "O", "O", "O", "O", "O", "O", "In", "In", "In", "Ga", "Ga", "Ga", "Ga", "Ga", "Ga", "Ga", "Ga", "Ga", "Ga", "Ga", "Ga", "Ga", "Ga", "Ga", "Ga", "Ga", "Ga", "Ga", "Ga", "Ga", "Ga", "Ga", "Ga", "Ga"], "cell": [[5.767, 0.0, 0.0], [-2.839253, 11.878384, 0.0], [0.0, 0.0, 21.47082]], "positions": [[0.17774, 1.760923, -0.0], [0.17774, 1.760923, 3.011911], [0.17774, 1.760923, 6.023822], [0.17774, 1.760923, 9.035733], [2.657158, 1.869027, 3.011911], [2.657158, 1.869027, 6.023822], [2.657158, 1.869027, 9.035733], [0.135324, 6.05225, -0.0], [0.135324, 6.05225, 3.011911], [0.135324, 6.05225, 6.023822], [0.135324, 6.05225, 9.035733], [2.897963, 6.174111, 3.011911], [2.897963, 6.174111, 6.023822], [2.897963, 6.174111, 9.035733], [0.14248, 9.848016, -0.0], [0.14248, 9.848016, 3.011911], [0.14248, 9.848016, 6.023822], [0.14248, 9.848016, 9.035733], [2.740309, 9.961091, 3.011911], [2.740309, 9.961091, 6.023822], [2.740309, 9.961091, 9.035733], [1.402491, 11.819822, 1.505956], [1.402491, 11.819822, 4.517867], [1.402491, 11.819822, 7.529778], [1.449574, 3.752887, 1.505956], [1.449574, 3.752887, 4.517867], [1.449574, 3.752887, 7.529778], [1.449574, 3.752887, 10.541689], [4.366775, 3.938039, 1.505956], [4.366775, 3.938039, 4.517867], [4.366775, 3.938039, 7.529778], [-1.149983, 7.970535, 1.505956], [-1.149983, 7.970535, 4.517867], [-1.149983, 7.970535, 7.529778], [-1.149983, 7.970535, 10.541689], [1.329035, 8.120868, 1.505956], [1.329035, 8.120868, 4.517867], [1.329035, 8.120868, 7.529778], [-1.397208, 11.716723, 1.505956], [-1.397208, 11.716723, 4.517867], [-1.397208, 11.716723, 7.529778], [-1.397208, 11.716723, 10.541689], [2.956943, 4.051447, -0.0], [2.956943, 4.051447, 3.011911], [2.956943, 4.051447, 6.023822], [2.956943, 4.051447, 9.035733], [-0.007329, 7.940137, 3.011911], [-0.007329, 7.940137, 6.023822], [-0.007329, 7.940137, 9.035733], [1.304517, 1.725999, 1.505956], [1.304517, 1.725999, 4.517867], [1.304517, 1.725999, 7.529778], [1.546488, 10.00626, 1.505956], [1.546488, 10.00626, 4.517867], [1.546488, 10.00626, 7.529778], [1.546488, 10.00626, 10.541689], [4.294578, 0.975095, -0.0], [4.294578, 0.975095, 3.011911], [4.294578, 0.975095, 6.023822], [4.294578, 0.975095, 9.035733], [-1.430703, 10.770304, 3.011911], [-1.430703, 10.770304, 6.023822], [-1.430703, 10.770304, 9.035733], [0.063446, 4.992491, 1.505956], [0.063446, 4.992491, 4.517867], [0.063446, 4.992491, 7.529778], [2.958625, 7.216202, 1.505956], [2.958625, 7.216202, 4.517867], [2.958625, 7.216202, 7.529778], [2.958625, 7.216202, 10.541689], [0.123929, 1.850512, 12.102993], [0.123929, 1.850512, 15.225602], [0.123929, 1.850512, 18.348211], [2.68508, 1.907126, 12.102993], [2.68508, 1.907126, 15.225602], [2.68508, 1.907126, 18.348211], [2.68508, 1.907126, -0.0], [0.115119, 5.954702, 12.102993], [0.115119, 5.954702, 15.225602], [0.115119, 5.954702, 18.348211], [2.905273, 6.167664, 12.102993], [2.905273, 6.167664, 15.225602], [2.905273, 6.167664, 18.348211], [2.905273, 6.167664, -0.0], [0.178768, 9.844306, 12.102993], [0.178768, 9.844306, 15.225602], [0.178768, 9.844306, 18.348211], [2.754713, 9.893254, 12.102993], [2.754713, 9.893254, 15.225602], [2.754713, 9.893254, 18.348211], [2.754713, 9.893254, -0.0], [4.268643, 0.006226, 10.541689], [4.268643, 0.006226, 13.664298], [4.268643, 0.006226, 16.786907], [4.268643, 0.006226, 19.909516], [1.503496, 3.821664, 13.664298], [1.503496, 3.821664, 16.786907], [1.503496, 3.821664, 19.909516], [4.348527, 3.945355, 10.541689], [4.348527, 3.945355, 13.664298], [4.348527, 3.945355, 16.786907], [4.348527, 3.945355, 19.909516], [-1.204326, 7.959105, 13.664298], [-1.204326, 7.959105, 16.786907], [-1.204326, 7.959105, 19.909516], [1.329986, 8.042878, 10.541689], [1.329986, 8.042878, 13.664298], [1.329986, 8.042878, 16.786907], [1.329986, 8.042878, 19.909516], [-1.396958, 11.766057, 13.664298], [-1.396958, 11.766057, 16.786907], [-1.396958, 11.766057, 19.909516], [2.990771, 4.055185, 12.102993], [2.990771, 4.055185, 15.225602], [2.990771, 4.055185, 18.348211], [-0.039716, 7.884863, 12.102993], [-0.039716, 7.884863, 15.225602], [-0.039716, 7.884863, 18.348211], [-0.039716, 7.884863, -0.0], [1.279607, 1.805275, 10.541689], [1.279607, 1.805275, 13.664298], [1.279607, 1.805275, 16.786907], [1.279607, 1.805275, 19.909516], [1.568239, 9.992195, 13.664298], [1.568239, 9.992195, 16.786907], [1.568239, 9.992195, 19.909516], [4.284572, 0.982134, 12.102993], [4.284572, 0.982134, 15.225602], [4.284572, 0.982134, 18.348211], [-1.417726, 10.791091, 12.102993], [-1.417726, 10.791091, 15.225602], [-1.417726, 10.791091, 18.348211], [-1.417726, 10.791091, -0.0], [0.058918, 4.96989, 10.541689], [0.058918, 4.96989, 13.664298], [0.058918, 4.96989, 16.786907], [0.058918, 4.96989, 19.909516], [2.940558, 7.144361, 13.664298], [2.940558, 7.144361, 16.786907], [2.940558, 7.144361, 19.909516]]}, "structure_after_relaxing_A": {"symbols": ["O", "O", "O", "O", "O", "O", "O", "O", "O", "O", "O", "O", "O", "O", "O", "O", "O", "O", "O", "O", "O", "O", "O", "O", "O", "O", "O", "O", "O", "O", "O", "O", "O", "O", "O", "O", "O", "O", "O", "O", "O", "O", "In", "In", "In", "In", "Al", "Al", "Al", "Al", "Al", "Al", "Al", "Al", "Al", "Al", "Ga", "Ga", "Ga", "Ga", "Al", "Al", "Al", "Ga", "Ga", "Ga", "Ga", "Ga", "Ga", "Ga", "O", "O", "O", "O", "O", "O", "O", "O", "O", "O", "O", "O", "O", "O", "O", "O", "O", "O", "O", "O", "O", "O", "O", "O", "O", "O", "O", "O", "O", "O", "O", "O", "O", "O", "O", "O", "O", "O", "O", "O", "O", "O", "In", "In", "In", "Ga", "Ga", "Ga", "Ga", "Ga", "Ga", "Ga", "Ga", "Ga", "Ga", "Ga", "Ga", "Ga", "Ga", "Ga", "Ga", "Ga", "Ga", "Ga", "Ga", "Ga", "Ga", "Ga", "Ga", "Ga"], "cell": [[5.767, 0.0, 0.0], [-2.839253, 11.878384, 0.0], [0.0, 0.0, 21.47082]], "positions": [[0.15175, 1.797506, 0.037646], [0.168479, 1.784942, 3.023061], [0.17774, 1.760923, 6.023822], [0.138428, 1.797968, 8.982068], [2.660467, 1.875567, 3.025679], [2.657158, 1.869027, 6.023822], [2.672982, 1.88473, 8.985123], [0.125887, 5.971475, -0.043208], [0.131543, 6.037801, 3.002431], [0.135324, 6.05225, 6.023822], [0.128802, 6.044755, 9.053489], [2.893788, 6.162605, 3.016156], [2.897963, 6.174111, 6.023822], [2.894768, 6.16591, 9.052108], [0.190564, 9.854123, 0.023312], [0.142462, 9.848867, 3.013606], [0.14248, 9.848016, 6.023822], [0.140331, 9.846095, 9.041915], [2.739166, 9.966109, 3.02341], [2.740309, 9.961091, 6.023822], [2.730268, 9.968558, 9.032246], [1.413131, 11.816055, 1.493369], [1.402491, 11.819822, 4.517867], [1.396707, 11.812059, 7.529424], [1.462813, 3.755774, 1.493256], [1.449574, 3.752887, 4.517867], [1.458484, 3.763352, 7.536021], [1.481901, 3.814117, 10.581349], [4.35456, 3.938632, 1.489862], [4.366775, 3.938039, 4.517867], [4.366275, 3.959162, 7.530218], [-1.178159, 7.963744, 1.552763], [-1.149983, 7.970535, 4.517867], [-1.15025, 7.967788, 7.532456], [-1.176166, 7.962183, 10.516945], [1.336594, 8.105135, 1.566476], [1.329035, 8.120868, 4.517867], [1.330063, 8.116098, 7.528133], [-1.394926, 11.769066, 1.569809], [-1.397208, 11.716723, 4.517867], [-1.39992, 11.716279, 7.526182], [-1.397109, 11.723015, 10.501274], [2.969234, 4.051008, -0.035934], [2.961711, 4.04877, 3.010454], [2.956943, 4.051447, 6.023822], [2.975272, 4.049818, 9.050969], [-0.000347, 7.927501, 3.023217], [-0.007329, 7.940137, 6.023822], [-0.001846, 7.930355, 9.034617], [1.307978, 1.758541, 1.525937], [1.304517, 1.725999, 4.517867], [1.310917, 1.73306, 7.51548], [1.538405, 9.99523, 1.534595], [1.546488, 10.00626, 4.517867], [1.54735, 10.001679, 7.523751], [1.537246, 9.995955, 10.533495], [4.285766, 0.978218, -0.014111], [4.29613, 0.973939, 3.005713], [4.294578, 0.975095, 6.023822], [4.283607, 0.956448, 9.043815], [-1.431095, 10.764026, 3.028293], [-1.430703, 10.770304, 6.023822], [-1.43548, 10.754914, 9.017817], [0.06262, 4.967728, 1.501869], [0.063446, 4.992491, 4.517867], [0.071818, 4.995545, 7.535283], [2.944367, 7.190072, 1.497436], [2.958625, 7.216202, 4.517867], [2.960218, 7.203367, 7.54139], [2.943241, 7.191591, 10.574354], [0.118035, 1.817359, 12.105445], [0.123929, 1.850512, 15.225602], [0.123451, 1.846486, 18.349255], [2.680341, 1.896856, 12.102843], [2.68508, 1.907126, 15.225602], [2.680325, 1.901622, 18.349514], [2.670069, 1.886403, 0.037721], [0.122908, 5.980206, 12.125634], [0.115119, 5.954702, 15.225602], [0.111692, 5.961207, 18.34051], [2.906577, 6.183707, 12.113626], [2.905273, 6.167664, 15.225602], [2.903363, 6.159705, 18.340422], [2.905313, 6.17417, -0.034456], [0.189669, 9.851911, 12.057476], [0.178768, 9.844306, 15.225602], [0.183533, 9.849144, 18.342611], [2.720899, 9.897923, 12.042756], [2.754713, 9.893254, 15.225602], [2.756561, 9.889972, 18.349622], [2.732242, 9.897164, 0.041082], [4.254852, -0.05158, 10.579419], [4.261767, -0.004057, 13.675821], [4.268643, 0.006226, 16.786907], [4.268959, 0.008629, 19.895875], [1.498112, 3.815488, 13.670469], [1.503496, 3.821664, 16.786907], [1.489021, 3.80533, 19.892952], [4.363402, 3.942707, 10.582371], [4.349838, 3.945572, 13.668794], [4.348527, 3.945355, 16.786907], [4.349999, 3.922797, 19.895246], [-1.209061, 7.983615, 13.663393], [-1.204326, 7.959105, 16.786907], [-1.211155, 7.983713, 19.89638], [1.336341, 8.108811, 10.50026], [1.329453, 8.05279, 13.660311], [1.329986, 8.042878, 16.786907], [1.329349, 8.055234, 19.902186], [-1.405079, 11.745752, 13.648887], [-1.396958, 11.766057, 16.786907], [-1.399336, 11.750742, 19.913478], [2.981884, 4.058274, 12.119427], [2.990771, 4.055185, 15.225602], [2.986268, 4.045733, 18.340994], [-0.044234, 7.905071, 12.099001], [-0.039716, 7.884863, 15.225602], [-0.037659, 7.895399, 18.342808], [-0.041041, 7.901399, -0.018985], [1.271313, 1.770296, 10.549951], [1.27733, 1.789767, 13.66138], [1.279607, 1.805275, 16.786907], [1.265506, 1.786711, 19.918874], [1.57651, 9.990812, 13.649397], [1.568239, 9.992195, 16.786907], [1.578675, 10.000004, 19.919978], [4.273081, 0.95801, 12.111672], [4.284572, 0.982134, 15.225602], [4.282013, 0.983633, 18.34025], [-1.432712, 10.773235, 12.078134], [-1.417726, 10.791091, 15.225602], [-1.415563, 10.787151, 18.346761], [-1.427289, 10.787273, 0.013634], [0.057489, 4.996302, 10.567824], [0.059575, 4.970622, 13.667859], [0.058918, 4.96989, 16.786907], [0.050462, 4.96447, 19.888469], [2.941621, 7.15447, 13.673883], [2.940558, 7.144361, 16.786907], [2.93949, 7.155671, 19.88423]]}}, "run_times": ["r²SCAN relaxation of a strained layer in the DFT code, 2 runs (20 atoms): 38 to 58 s each on 16 vCPUs (AMD EPYC, Intel Xeon).", "r²SCAN bands and permittivity of a strained layer in the DFT code, 2 runs (20 atoms): 96 to 128 s each on 16 vCPUs (AMD EPYC, Intel Xeon).", "r²SCAN, HSE06, dielectric-dependent hybrid and spin–orbit levels of a strained layer in the DFT code, 2 runs (20 atoms): 66 to 178 s each on 16 vCPUs (AMD EPYC, Intel Xeon).", "r²SCAN relaxation of the superlattice (140 atoms): 112 s on 16 vCPUs (AMD EPYC)."]}